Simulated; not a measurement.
{"title": "On amorphous HfOF₂, one Hf atom takes 1 PMe₃", "sort": "ligand addition", "process": "A model of a step in thermal atomic layer etching. Materials and reagents are varied systematically, so this pair needn't be a known or workable etch.", "surface": "amorphous HfOF₂. The reacting atom is one of the top Hf atoms, chosen for its bonds to F. As prepared it has 6 F as neighbours, of which 1 F is terminal. But the starting surface here is a rebuilt form that a search found, 0.24 eV below the prepared one in r²SCAN+rVV10, in which the Hf atom has moved 2.1 Å and has 6 F and 1 O as neighbours.", "notation": "Each energy is that of its equation's right side less the left, so it's negative where energy is released. What isn't in square brackets is a gas. PMe₃ is trimethylphosphine.", "series": [{"series": "On fluorides and fluorinated surfaces, a metal atom takes 1 PMe₃", "what_changes": "the surface", "here": "amorphous HfOF₂"}, {"series": "On amorphous HfOF₂, one Hf atom takes 1 of a neutral base", "what_changes": "the ligand", "here": "PMe₃"}, {"series": "On amorphous HfOF₂, one Hf atom takes one PMe₃ after another", "what_changes": "their number", "here": 1}], "method": {"slab": "The slab is the lowest of 16 melts that were quenched within about 25 ps by the learned potential PET-MAD with D3(BJ). Both its sides were relaxed in r²SCAN+rVV10 before its lowest atoms were held. For this record DFT relaxed all but the 36 held atoms of the slab's 104 (Hf₂₆O₂₆F₅₂), in a periodic cell of 11.80 by 11.80 Å at 90° (1.39 nm²) that is 32.5 Å high.", "dft": "Plane-wave PAW DFT in our DFT code, with a cutoff of 570 eV (around which the plane waves fade out), the Γ point alone, Gaussian smearing of 0.02 eV and a dipole correction. Each gas is one molecule in a box, at the same cutoff. Structures were converged on r²SCAN+rVV10's own forces, to 0.03 eV/Å unless a doubt says otherwise, by our optimiser, in which a learned potential only chooses the next point. Each energy is then a single point with a search for lower electronic states, magnetic ones included. The values in HSE06-D3(BJ), rev-vdW-DF2, RPBE and ωB97M-V are such single points on r²SCAN+rVV10's structures, and not those methods' own minima or saddles. RPBE has no dispersion term, so can put a state that dispersion binds, as it does a large adsorbed molecule, far too high.", "search": "Each changed surface was searched with the potential PET-MAD-S 1.6, learned from r²SCAN without spin, with D3(BJ) added, in 144 to 624 relaxations from random starts, short hot dynamics, ligands placed anew and hops of anions. Only forms in which every ligand is whole and bonded to the reacting atom, and no other metal atom has moved by over 1.6 Å, were counted. Those counts include a deeper search, from new starts and with more moves of anions, for the surface without its Hf atom and 4 F. The vacancy was also searched without the limit on moves, which gained 0.1 eV at most. More starts were then made from these states' forms and their relatives' (with other ligands, or more or fewer, on this slab or a like one), and most were first relaxed and ranked with a second learned potential. Such a start led DFT to the given form of [the starting surface] and [the surface with 1 PMe₃ on its Hf atom]. This record's counts and times leave out that ranking, and the starts that weren't kept. Molecules' shapes and spins were searched with the learned potential OrbMol-v2. DFT relaxed the lowest one or few of each, and its own lowest is given. A lower form may exist."}, "known_errors": ["This sort of step hasn't been checked against measurements on surfaces.", "A search with twice the effort and another seed led DFT to a form of one of the changed surfaces over 0.1 eV lower in 11 of 46 repeated cases (by up to 1.33 eV). Those repeats were made without any deeper search. On halides, slabs with 1.5 to 2.1 times the atoms changed 12 cases' energies by 0.076 eV on average (2.1% of their mean size), and by at most 0.22. VASP, on the same structures and where it found the same total moments, changed 26 cases' energies by 0.035 eV on average (1.3% of their mean size), and by at most 0.18. A finer k-mesh changed 24 cases' energies by 0.007 eV on average (0.2% of their mean size), and by at most 0.08.", "With two or more ligands on the atom, one search alone can miss a far lower form. ", "Molecules and crystals passed our check of the changes between like cases, against measured or tabulated enthalpies, which include the vibrations that these energies lack. r²SCAN+rVV10's mean errors, with their shares of the enthalpies' mean size, were 0.17 eV (5%) for 19 sublimations of halides, 0.10 eV (9%) for 13 gaseous dimers and adducts, 0.31 eV (33%) for 9 gas reactions that each exchange two to four F for Cl (half of it from InF₃ alone) and 0.33 eV (35%) for 4 reactions that form gaseous acetylacetonates. In the first two groups its values mostly lie above the enthalpies. On r²SCAN+rVV10's structures the four shares were 4, 8, 50 and 52% in HSE06-D3(BJ); 11, 10, 39 and 46% in rev-vdW-DF2; 43, 42, 41 and 53% in RPBE; 4, 5, 35 and 24% in ωB97M-V.", "Energies are electronic ones, extrapolated to no smearing, with no zero-point, thermal or entropy terms and no spin–orbit coupling. They hold for this slab and coverage, and the slab's size wasn't varied for this case.", "These are differences between minima. No barrier was calculated, nor any decomposition of the ligands, and each gas is the one written molecule, though some would condense or form larger ones."], "doubts": ["An amorphous surface has many unlike sites, and this is one site of one small model."], "values": [{"quantity": "energy to take up the last ligand", "definition": "[the starting surface] + PMe₃ → [the surface with 1 PMe₃ on its Hf atom]", "eV": {"r²SCAN+rVV10": -1.43, "HSE06-D3(BJ)": -1.44, "rev-vdW-DF2": -1.19, "RPBE": -0.39, "ωB97M-V": -1.33}, "agreement": "The 4 methods with dispersion agree on the sign, and span 0.25 eV, or 17% of r²SCAN+rVV10's value. RPBE, without dispersion, has the same sign as r²SCAN+rVV10."}, {"quantity": "energy for the atom to leave with its ligands", "definition": "[the surface with 1 PMe₃ on its Hf atom] → [the surface without its Hf atom and 4 F] + HfF₄(PMe₃)", "eV": {"r²SCAN+rVV10": 3.63, "HSE06-D3(BJ)": 3.11, "rev-vdW-DF2": 2.59, "RPBE": 0.04, "ωB97M-V": 3.68}, "agreement": "The 4 methods with dispersion agree on the sign, and span 1.09 eV, or 30% of r²SCAN+rVV10's value. RPBE, without dispersion, has the same sign as r²SCAN+rVV10."}, {"quantity": "energy for the atom to leave as its plain halide", "definition": "[the starting surface] → [the surface without its Hf atom and 4 F] + HfF₄", "eV": {"r²SCAN+rVV10": 3.19, "HSE06-D3(BJ)": 2.64, "rev-vdW-DF2": 2.25, "ωB97M-V": 3.29}}, {"quantity": "energy of the whole removal from this site", "definition": "[the starting surface] + PMe₃ → [the surface without its Hf atom and 4 F] + HfF₄(PMe₃)", "eV": {"r²SCAN+rVV10": 2.2, "HSE06-D3(BJ)": 1.67, "rev-vdW-DF2": 1.4, "ωB97M-V": 2.36}}], "notes": ["With 1 PMe₃, 1 of the surface's own F has gone to a new site, and that state's energy includes this, on which the methods can differ much."], "states": {"about": "All of these are r²SCAN+rVV10's, unless a key names another method. An atom's number is its place in the cell, and a bonded neighbour is any atom within about 1.3 times the sum of the covalent radii. A slab's gap and edges are those of the whole thin slab at its k-points, surface states and underside included, so they aren't the material's own. Where a molecule has no bound empty level, its LUMO is a state of its box. The dipole is the whole cell's, and is positive where its positive end is on top. Numbers differ from state to state. Positions are those of the reacting atom, its ligands and their bonded neighbours, or of the atoms around a vacancy, with the vacuum along +z.", "each": [{"state": "the starting surface", "formula": "Hf₂₆O₂₆F₅₂", "other_starts_relaxed_by_dft_lie_higher_by_eV": [0.24], "bonded_neighbours_Å": {"Hf59": "F48 1.88, F13 2.02, F25 2.12, F28 2.12, F46 2.13, F42 2.18, O89 2.20"}, "bonds_that_tie_it_to_the_surface_Å": {"Hf59": [2.02, 2.12, 2.12, 2.13, 2.18, 2.2]}, "bader_charges_e": {"Hf59": 2.86}, "gap_eV": {"r²SCAN+rVV10": 4.99, "HSE06-D3(BJ)": 6.2}, "band_edges_from_the_vacuum_eV": {"r²SCAN+rVV10": {"highest_filled": -8.75, "lowest_empty": -3.75}, "HSE06-D3(BJ)": {"highest_filled": -9.54, "lowest_empty": -3.34}}, "dipole_e_Å": -0.16, "positions_Å": "F13 4.50 -0.51 15.27; F25 7.27 -3.07 15.65; F28 6.74 0.88 15.06; F42 4.94 -2.58 16.37; F46 8.11 -1.32 14.35; F48 6.92 -0.79 17.37; Hf59 6.40 -1.14 15.60; O89 5.67 -2.30 13.86"}, {"state": "the surface with 1 PMe₃ on its Hf atom", "formula": "Hf₂₆PC₃H₉O₂₆F₅₂", "other_starts_relaxed_by_dft_lie_higher_by_eV": [0.37, 0.37, 0.53, 0.53], "bonded_neighbours_Å": {"Hf59": "F13 2.00, F28 2.07, F46 2.08, F25 2.14, F48 2.20, F51 2.63, O89 2.05, P105 2.72"}, "bonds_that_tie_it_to_the_surface_Å": {"Hf59": [2.0, 2.05, 2.07, 2.08, 2.14, 2.2, 2.63]}, "ligands'_bonds_to_metal_atoms_Å": ["PMe₃: P105–Hf59 2.72"], "rise_from_its_starting_place_Å": -0.29, "bader_charges_e": {"Hf59": 2.74, "P105": 1.66, "sum over the ligands": 0.25}, "gap_eV": {"r²SCAN+rVV10": 4.86, "HSE06-D3(BJ)": 5.96}, "band_edges_from_the_vacuum_eV": {"r²SCAN+rVV10": {"highest_filled": -7.14, "lowest_empty": -2.29}, "HSE06-D3(BJ)": {"highest_filled": -7.86, "lowest_empty": -1.9}}, "dipole_e_Å": 1.09, "positions_Å": "F13 4.40 -0.44 15.22; F25 7.31 -2.89 15.62; F28 6.77 0.98 15.11; F46 8.04 -1.23 14.17; F48 4.96 -2.42 16.36; F51 5.49 0.17 13.12; Hf59 6.31 -1.03 15.31; O89 5.63 -2.32 13.86; P105 7.37 -0.71 17.79; C106 6.18 0.00 18.97; C107 7.94 -2.26 18.52; C108 8.80 0.40 17.80; H109 5.32 -0.66 19.05; H110 6.64 0.12 19.95; H111 5.85 0.97 18.61; H112 8.28 -2.10 19.54; H113 8.77 -2.64 17.92; H114 7.14 -2.99 18.50; H115 8.52 1.37 17.37; H116 9.60 -0.03 17.20; H117 9.16 0.55 18.82"}, {"state": "PMe₃", "formula": "PC₃H₉", "bader_charges_e": {"P1": 1.6}}, {"state": "the surface without its Hf atom and 4 F", "formula": "Hf₂₅O₂₆F₄₈", "other_starts_relaxed_by_dft_lie_higher_by_eV": [0.02, 0.18, 0.25, 0.31], "bonded_neighbours_Å": {"O84": "Hf52 2.00, Hf49 2.10, Hf50 2.25", "F23": "Hf49 1.91", "Hf52": "F45 1.90, F11 2.25, O84 2.00, O91 2.01, O81 2.18, O86 2.30", "F26": "Hf61 1.88", "Hf49": "F23 1.91, F5 2.12, O99 2.01, O85 2.07, O84 2.10, O98 2.19", "Hf61": "F26 1.88, F47 2.04, F34 2.06, F6 2.07, F33 2.09, F9 2.13, F17 2.20", "F44": "Hf70 1.89", "Hf54": "O81 2.01, O96 2.01, O99 2.02, O94 2.08, F24 2.04, F36 2.16"}, "gap_eV": {"r²SCAN+rVV10": 5.14, "HSE06-D3(BJ)": 6.32}, "dipole_e_Å": -0.27, "positions_Å": "F23 4.69 -2.60 16.43; F26 7.35 1.70 15.04; F44 -0.54 -2.48 16.90; Hf49 3.75 -2.59 14.77; Hf52 7.45 -3.10 13.52; Hf54 4.78 -5.40 12.50; Hf61 6.44 1.83 13.40; O84 5.61 -2.37 13.82"}, {"state": "HfF₄(PMe₃)", "formula": "HfPC₃H₉F₄", "bonded_neighbours_Å": {"Hf1": "F3 1.91, F4 1.91, F2 1.91, F5 1.91, P6 2.83"}, "bader_charges_e": {"Hf1": 2.74, "F2": -0.72, "F3": -0.72, "F4": -0.72, "F5": -0.72, "P6": 1.66}, "homo_lumo_gap_eV": {"r²SCAN+rVV10": 5.92, "HSE06-D3(BJ)": 6.71}, "positions_Å": "Hf1 7.50 7.55 8.89; F2 8.72 6.52 7.84; F3 6.12 6.25 9.13; F4 7.96 7.85 10.72; F5 6.50 8.91 8.00; P6 9.54 9.46 8.54; C7 11.17 8.98 9.19; C8 9.89 9.89 6.80; C9 9.23 11.07 9.32; H10 11.49 8.06 8.70; H11 11.08 8.78 10.26; H12 11.92 9.76 9.03; H13 10.68 10.64 6.72; H14 8.98 10.28 6.34; H15 10.18 8.99 6.26; H16 10.04 11.77 9.15; H17 9.10 10.93 10.40; H18 8.30 11.49 8.92"}, {"state": "HfF₄", "formula": "HfF₄", "bonded_neighbours_Å": {"Hf1": "F5 1.89, F2 1.89, F4 1.89, F3 1.89"}, "bader_charges_e": {"Hf1": 2.78, "F5": -0.69}}]}, "run_times": ["r²SCAN+rVV10 relaxation in our DFT code, with the learned potential PET-MAD choosing the steps, 19 runs (99 to 117 atoms): 48 to 568 s each on 16 vCPUs (AMD EPYC, AMD EPYC 9755, Intel Xeon, Intel Xeon 6975P-C).", "r²SCAN+rVV10 single point in our DFT code, with a search for lower electronic states, 19 runs (99 to 117 atoms): 113 to 413 s each on 16 vCPUs (AMD EPYC, AMD EPYC 9755, Intel Xeon).", "search for low forms with the learned potential PET-MAD and D3(BJ), 5 runs (99 to 117 atoms): 1,122 to 4,129 s each on 16 vCPUs (AMD EPYC, Intel Xeon).", "search for low forms with the learned potential PET-MAD and D3(BJ) (104 atoms): 1,740 s on 32 vCPUs (AMD EPYC).", "rev-vdW-DF2 single point in our DFT code, with a search for lower electronic states, 4 runs (99 to 117 atoms): 53 to 155 s each on 16 vCPUs (AMD EPYC, AMD EPYC 9755).", "RPBE single point in our DFT code, with a search for lower electronic states, 4 runs (99 to 117 atoms): 50 to 140 s each on 16 vCPUs (AMD EPYC, AMD EPYC 9755, Intel Xeon).", "HSE06-D3(BJ) single point in our DFT code, with a search for lower electronic states, 2 runs (104 to 117 atoms): 24 to 26 s each on one H100.", "ωB97M-V single point in our DFT code, with a search for lower electronic states, 2 runs (104 to 117 atoms): 55 to 75 s each on one H100.", "search for a molecule's low forms with the learned potential OrbMol-v2, 3 runs (5 to 18 atoms): 16 to 53 s each on 8 vCPUs (AMD EPYC, Intel Xeon).", "r²SCAN+rVV10 relaxation of a molecule in our DFT code, with the learned potential OrbMol-v2 choosing the steps, 3 runs (5 to 18 atoms): 21 to 33 s each on 16 vCPUs (AMD EPYC).", "r²SCAN+rVV10 single point of a molecule in our DFT code, with a search for lower electronic states, 2 runs (5 to 13 atoms): 38 to 57 s each on 8 vCPUs (AMD EPYC).", "rev-vdW-DF2 single point of a molecule in our DFT code, with a search for lower electronic states, 2 runs (5 to 13 atoms): 22 s each on 8 vCPUs (AMD EPYC).", "RPBE single point of a molecule in our DFT code, with a search for lower electronic states, 2 runs (5 to 13 atoms): 11 to 13 s each on 8 vCPUs (AMD EPYC).", "HSE06-D3(BJ) single point of a molecule in our DFT code, with a search for lower electronic states (13 atoms): 32 s on 8 vCPUs (AMD EPYC).", "ωB97M-V single point of a molecule in our DFT code, with a search for lower electronic states (13 atoms): 83 s on 8 vCPUs (AMD EPYC).", "HSE06-D3(BJ) single point in our DFT code, with a search for lower electronic states, 2 runs (99 atoms): 599 to 848 s each on 16 vCPUs (AMD EPYC, Intel Xeon).", "ωB97M-V single point in our DFT code, with a search for lower electronic states, 2 runs (99 atoms): 1,665 to 1,842 s each on 16 vCPUs (AMD EPYC).", "r²SCAN+rVV10 single point of a molecule in our DFT code, with a search for lower electronic states (18 atoms): 98 s on 16 vCPUs (AMD EPYC).", "rev-vdW-DF2 single point of a molecule in our DFT code, with a search for lower electronic states (18 atoms): 62 s on 16 vCPUs (AMD EPYC).", "RPBE single point of a molecule in our DFT code, with a search for lower electronic states (18 atoms): 60 s on 16 vCPUs (AMD EPYC).", "HSE06-D3(BJ) single point of a molecule in our DFT code, with a search for lower electronic states, 2 runs (5 to 18 atoms): 11 to 13 s each on one H200.", "ωB97M-V single point of a molecule in our DFT code, with a search for lower electronic states (18 atoms): 28 s on one H200.", "ωB97M-V single point of a molecule in our DFT code, with a search for lower electronic states (5 atoms): 17 s on one H100."]}